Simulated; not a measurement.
{"compound": "Cu(acac)2", "formula": "C10H14CuO4", "g_per_mol": 261.8, "ligands_with_charges_guessed_from_their_bond_lengths": {"acac": "CC(=O)C=C(C)[O-], bound by 2 O"}, "crystal": "The start is a measured structure (at 190 K, Volodimir D. Vreshch et al., 2010, doi:10.1021/ic100963r; COD 4316509). As it's used here, it's in P2_1/c and is made of molecules, with 2 C10H14CuO4 in a primitive cell.", "method": "Plane-wave PAW DFT in VASP 6.6.1, at 520 eV, without spin–orbit coupling. rev-vdW-DF2 relaxed the crystal, with its cell and in its starting symmetry unless a mode at Γ proved clearly unstable, and the free molecule. r²SCAN-D4, r²SCAN+rVV10 and, in all but the dearest crystals, PBE0-D4 are single points on those structures. The compound is taken to stay this crystal and to evaporate whole: melting, other crystal forms, the loss of a ligand and decomposition weren't calculated, so a value doesn't show that it can be sublimed. Each molecule is in a cube that keeps it over 9 Å from its images, with a dipole correction. The crystal's k-mesh is 4×2×2 for its energies, in a primitive cell of 4.6×10.3×11.3 Å. PBE0's exact exchange is cut off at 7 Å in both phases. No larger or smaller molecule was tried in the vapour. Every method shares rev-vdW-DF2's harmonic vibrations. The crystal has no thermal expansion or disorder, which overstates the entropy of sublimation and the pressure. The gas is ideal, with one conformer and any mirror image. Above its melting point the real pressure is the liquid's, which is lower. The vibrations come from finite differences, of 0.007 Å in the gas and 0.015 Å in the crystal, in a cell of 232 atoms at one k-point, with Phonopy and no dipole–dipole correction. Imaginary modes count as real, and none as under 8 cm⁻¹. By our own approximation, each group that can turn has a weak further spring, so that its entropy tends to a free rotor's and doesn't grow without limit.", "known_errors": ["In a check against measurements, rev-vdW-DF2 met our marks for enthalpies and temperatures, but missed our mark for changes between like compounds. They're mostly halides, carbonyls, cyclopentadienyls and β-diketonates, with no amide or alkoxide. Some vibrations, single points and gases' shapes were redone after its first scores.", "On 69 measured crystals the enthalpy's mean error was 13% in rev-vdW-DF2, 13% in r²SCAN-D4, 19% in r²SCAN+rVV10 and 11% in PBE0-D4, with biases of +8%, +3%, +17% and +3%. Part of that is the measurements', as two of one compound differ by 13% on average, in the 39 that have several. In rev-vdW-DF2 the change between 92 like pairs was off by 14 kJ/mol (81% of its mean size), with the right sign in 40 of the 53 changes of 10 kJ/mol or more.", "On 29, the kelvins at which a measured pressure is reached were off by 8%, 12%, 8% and 12%, in that order of methods, and the pressures by a mean 1.0, 1.6, 1.0 and 1.7 powers of ten. For the 16 metal-organics, hypothetical packings included, log10 of the calculated pressure over the measured one averaged +1.2, +1.9, +0.1 and +2.4, and 9 M(acac)3's entropies of sublimation were 12 to 20% too high, which r²SCAN+rVV10's high enthalpies offset.", "Hypothetical packings were off by 24% in 25 enthalpies and 15% in 6 temperatures, in rev-vdW-DF2. The worst temperature, ZrBr4's, was off by -44%.", "A second DFT program, our DFT code, repeated 44 early crystals' static energies on the same structures. It differed by a mean 1.5% in r²SCAN+rVV10, but was always lower in rev-vdW-DF2: by 4 to 7% for compounds with carbon, and by up to 18% for halides.", "In small crystals, 680 eV (six tested) or finer grids (five) moved the static energies by 0.6% at most. Another 3 Å on the least vacuum and the mesh's least repeat (eleven) moved them by up to 0.3%, or 2% in SbI3. A larger cell for the vibrations moved six crystals' entropies by up to 1.6%, and their lowest optical modes by up to 7%, but in 39 whose first cell had forces of over 0.04 eV/Å it moved the entropy by up to 6%, and in 17 of those a low mode by 10 to 58%. ", "For a random 30 early molecules of over 35 atoms, a longer search of the gas's shapes, from another seed, gained at most 0.6 kJ/mol (0.3% of the static energy). "], "spin": {"net_unpaired_electrons": "1", "about": "The lowest that was found in r²SCAN, for the molecule in its starting shape. It's held in both phases, with the crystal's molecules parallel.", "others_in_kJ_per_mol_above_it": {"3": 288}}, "sublimation": [{"change": "Cu(acac)2, crystal → Cu(acac)2, gas", "static_energy_kJ_per_mol": {"rev-vdW-DF2": 129.0, "r²SCAN-D4": 129.5, "r²SCAN+rVV10": 141.9, "PBE0-D4": 126.2, "range": "15.7 kJ/mol, 12% of their mean size"}, "enthalpy_at_298_K_kJ_per_mol": {"rev-vdW-DF2": 124.9, "r²SCAN-D4": 125.4, "r²SCAN+rVV10": 137.8, "PBE0-D4": 122.1, "range": "15.7 kJ/mol, 12% of their mean size"}, "entropy_at_298_K_and_1_bar_J_per_mol_K": 236, "zero_point_change_kJ_per_mol": -3.4}], "vapour_pressure_over_the_crystal": {"°C": [25, 100, 150, 200], "log10_Pa": {"r²SCAN-D4": [-4.6, 1.8, 3.4], "r²SCAN+rVV10": [-6.8, -2.0, 0.3, 2.1], "PBE0-D4": [-4.0, 2.2, 3.8]}, "K_at_which_it_is_133_Pa_(1_Torr)": {"rev-vdW-DF2": 430, "r²SCAN-D4": 432, "r²SCAN+rVV10": 475, "PBE0-D4": 420, "range": "55 K, 13% of their mean size"}}, "parts_of_the_first_static_energy_kJ_per_mol": {"parting_the_rigid_molecules_in_rev-vdW-DF2": 136.7, "their_relaxing_in_the_gas_in_rev-vdW-DF2": -7.6, "the_D4_term_of_r²SCAN-D4": 66.1, "the_D4_term_of_PBE0-D4": 119.3}, "in_rev-vdW-DF2": {"mean_bonds_Å": {"measured": {"Cu–O": 1.924}, "relaxed_crystal": {"Cu–O": 1.938}, "gas": {"Cu–O": 1.928}}, "crystal": {"density_g_per_cm3": 1.63, "short_contacts_between_molecules_Å": {"C···H": 2.7, "O···H": 2.47, "O···C": 3.17, "Cu···C": 3.07}, "lowest_optical_modes_at_Γ_cm-1": "36 41 51 63 63 71 75 82 83 85 86 93", "space_group": "P2_1/c", "hall_symbol": "-P 2ybc", "cell_Å_and_degrees": [10.265, 4.621, 14.924, 90.0, 131.101, 90.0], "fractional_sites": "Cu 0.0000 0.5000 0.5000; O 0.7989 0.2957 0.3640; O 0.1608 0.2922 0.4969; C 0.9527 0.9745 0.3366; C 0.8026 0.0842 0.3097; C 0.1208 0.0804 0.4269; C 0.6313 0.9440 0.2121; C 0.2701 0.9330 0.4486; H 0.9380 0.7953 0.2828; H 0.5234 0.0882 0.1808; H 0.6203 0.7446 0.2476; H 0.6230 0.8804 0.1374; H 0.3848 0.0731 0.5018; H 0.2372 0.8727 0.3644; H 0.2991 0.7317 0.4986"}, "gas": {"Cu(acac)2": {"search": "The learned potential OrbMol-v2 relaxed 16 shaken starts, with any groups turned, and no other isomer tried. DFT relaxed the shape that it has in the crystal's start, and the potential's lowest. They ended within 0.3 kJ/mol.", "ligand_atoms_at_bonding_distance": "Cu has 4 O", "dipole_D_in_r²SCAN": 0.0, "symmetry_within_0.3_Å": {"symmetry_number": 4}, "lowest_modes_cm-1": "12 35 68 70 76 76 86 95 133 144 151 152", "structure_Å": "Cu 0.000 0.000 0.000; O 0.685 1.500 -0.998; O 1.093 -1.274 -0.949; O -0.685 -1.500 0.998; O -1.093 1.274 0.949; C 2.188 0.279 -2.396; C -2.188 -0.279 2.396; C 1.564 1.448 -1.932; C 1.924 -1.003 -1.889; C -1.564 -1.448 1.932; C -1.924 1.003 1.889; C 1.917 2.782 -2.544; C 2.648 -2.200 -2.456; C -1.917 -2.782 2.544; C -2.648 2.200 2.456; H 2.920 0.372 -3.198; H -2.920 -0.372 3.198; H 2.291 3.454 -1.757; H 1.006 3.244 -2.955; H 2.670 2.691 -3.336; H 3.196 -2.708 -1.648; H 3.348 -1.924 -3.255; H 1.911 -2.918 -2.846; H -2.291 -3.454 1.757; H -1.006 -3.244 2.955; H -2.670 -2.691 3.336; H -3.196 2.708 1.648; H -3.348 1.924 3.255; H -1.911 2.918 2.846"}}}, "doubts": ["Some of these results are doubtful; see the notes after them."], "notes_on_the_results": {"doubts": ["Free Cu(acac)2 has 1 mode under 15 cm⁻¹ in size. Unless it's only a group's turning, such a mode swings too far in the harmonic model, and each may overstate the pressure two to four times."]}, "run_times": ["r²SCAN single point on a molecule, to choose its spin, in VASP, 2 runs (29 atoms): 125 to 315 s each on 16 vCPUs (AMD EPYC).", "rev-vdW-DF2 relaxation of a crystal and its cell in VASP (58 atoms): 906 s on 16 vCPUs (AMD EPYC).", "rev-vdW-DF2 force constants of a crystal by finite differences in VASP, 6 runs (232 atoms): 3,064 to 4,905 s each on 32 vCPUs (AMD EPYC).", "phonons and free energies from the force constants, in Phonopy (58 atoms): 3 s on 4 vCPUs (Intel Xeon).", "single points on a crystal, up to r²SCAN+rVV10, in VASP (58 atoms): 438 s on 16 vCPUs (AMD EPYC).", "single points on a crystal, up to PBE0, in VASP (58 atoms): 3,869 s on 32 vCPUs (AMD EPYC).", "rev-vdW-DF2 single point on a molecule in its crystal's shape, in VASP (29 atoms): 195 s on 16 vCPUs (AMD EPYC).", "a search of a molecule's shapes, with the learned potential OrbMol-v2 (29 atoms): 41 s on 8 vCPUs (AMD EPYC).", "rev-vdW-DF2 relaxation of a molecule in VASP, 2 runs (29 atoms): 412 to 842 s each on 16 vCPUs (AMD EPYC).", "rev-vdW-DF2 force constants of a molecule by finite differences in VASP (29 atoms): 2,078 s on 16 vCPUs (AMD EPYC).", "single points on a molecule, up to r²SCAN+rVV10, in VASP (29 atoms): 664 s on 16 vCPUs (AMD EPYC).", "single points on a molecule, up to PBE0, in VASP (29 atoms): 480 s on 16 vCPUs (AMD EPYC)."]}